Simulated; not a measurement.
{"formula": "In4BiTe2", "space_group": "C2/m", "property": "orbital make-up of the electronic states", "method": {"name": "r²SCAN+rVV10, with Löwdin's projections of the states", "program": "our DFT code", "known_error": "In our tests on 61 crystals, our DFT code and VASP agreed within 0.05 eV on a centre and 1 point on a share nine times in ten, but another choice of orbitals often changes a share by 10 to 60% of itself, and typically moves a centre by 0.1 eV, or by 0.3 for an early metal's d and 0.7 for a metal's p."}, "notes": ["Our DFT code projects the states on free atoms' orbitals, made orthogonal by Löwdin's method, and our own script averages over energy, so counts and shares are approximate.", "A shell's centre is the mean energy of the middle 80% of its filled states, over all its element's atoms, and its marks are the means around their 10% and 90% points. Its count includes its share of the bonds, so a formally empty shell has one too.", "Energies are from the Fermi level, and states are counted down to −17 eV. A shell may have gaps between its marks, so its centre is a mean and needn't be a level. Weight in a distant band can pull a mark far out, and the centre too.", "Densities of states are of both spins, and are converged to about 5%, except beside narrow peaks and in dips. Those at the Fermi level are averaged over about 0.1 eV, so beside a steep edge they take in its tail.", "The rest of the states lies in shells that aren't named, such as most elements' outer s, or in no orbital, as between the atoms.", "These states are calculated without spin–orbit coupling, which would split Bi 6p, In 5p and Te 5p."], "values": {"filled_shells": {"In 5s": {"electrons_per_atom": 1.4, "centre_eV": -4.88, "lower_mark_eV": -8.1, "upper_mark_eV": -0.9}, "In 5p": {"electrons_per_atom": 1.6, "centre_eV": null, "lower_mark_eV": null, "upper_mark_eV": -0.7}, "Bi 6s": {"electrons_per_atom": 1.7, "centre_eV": -10.96, "lower_mark_eV": -11.7, "upper_mark_eV": -6.2}, "Bi 6p": {"electrons_per_atom": 3.3, "centre_eV": -2.84, "lower_mark_eV": -6.1, "upper_mark_eV": -0.6}, "Te 5s": {"electrons_per_atom": 1.7, "centre_eV": -11.68, "lower_mark_eV": -12.4, "upper_mark_eV": -7.9}, "Te 5p": {"electrons_per_atom": 4.2, "centre_eV": -3.27, "lower_mark_eV": -6.0, "upper_mark_eV": -1.4}}, "states_at_the_fermi_level_per_eV_per_atom": 0.32, "mean_states_per_eV_per_atom_in_ranges_from_the_fermi_level": {"−1.5 to 0 eV": 0.37, "−0.3 to 0 eV": 0.34, "0 to 0.3 eV": 0.36, "0 to 1.5 eV": 0.37}, "shares_at_the_fermi_level_percent": {"In 5p": 33, "In 5s": 27, "Bi 6p": 17, "Te 5p": 16, "Te 5s": 3, "Bi 6s": 1, "the rest": 2}, "states_at_the_fermi_level_per_eV_per_atom_of_its_element": {"In 5s": 0.15, "In 5p": 0.19, "Bi 6s": 0.027, "Bi 6p": 0.39, "Te 5s": 0.035, "Te 5p": 0.19}}, "structure": {"cell": {"a": 16.493, "b": 4.419, "c": 6.954, "beta": 115.64}, "sites": [["In", "4i", 0.0809, 0, 0.4784], ["In", "4i", 0.3535, 0, 0.9328], ["Bi", "2a", 0, 0, 0], ["Te", "4i", 0.2993, 0, 0.3112]], "relaxed_in": "r²SCAN+rVV10", "starting_structure": "a calculated one from the Alexandria database"}, "ground_state": {"method": "r²SCAN+rVV10", "program": "our DFT code", "energy_above_hull_meV_per_atom": 105, "magnetic_order": "none"}, "notes_on_the_results": {"notes": ["Part of In 5p lies far down, among the s bands, which pull its lower mark down to −11.6 eV, and can pull its centre too, which comes out at −4.02 eV, so neither is given as a value.", "Within 1.5 eV of the Fermi level the density of states, per eV and atom and averaged over about 0.1 eV, is highest (0.48) at −0.40 eV. Within 1.5 eV of the Fermi level it is lowest (0.22) at −0.90 eV."]}, "run_times": {"this_property": ["Our DFT code, r²SCAN+rVV10 single point with density of states (7 atoms, 486 k-points, 2,816-point k-mesh for the density of states): 71 s on 16 vCPUs (AMD EPYC)."]}}